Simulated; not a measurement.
{"formula": "La4SbTe3", "space_group": "I4/mmm", "property": "plasma frequency and Fermi velocity", "method": {"name": "r²SCAN+rVV10", "program": "The DFT code and BoltzTraP2 26.3.1", "known_error": "In our tests on 28 metals, its plasma frequencies missed the measured ones by 13% in the median and were mostly too high, most of all in the magnets Fe and FeSn, at 1.7 and 2.6 times the measured."}, "notes": ["BoltzTraP2 interpolated the bands from 1221 irreducible k-points. The sums over the Fermi surface are at 300 K, without spin–orbit coupling. The plasma frequency is Drude's, unscreened. All electrons are taken to have one mean free path λ, which isn't calculated. Correlations that make electrons heavier are left out."], "structure": {"cell": {"a": 6.475, "c": 12.97}, "sites": [["La", "4c", 0, 0.5, 0], ["La", "4e", 0, 0, 0.246], ["Sb", "2a", 0, 0, 0], ["Te", "2b", 0, 0, 0.5], ["Te", "4d", 0, 0.5, 0.25]], "relaxed_in": "r²SCAN+rVV10", "starting_structure": "a calculated one from the Alexandria database"}, "values": {"plasma_frequency_eV": 4.3, "rms_fermi_velocity_1e5_m_per_s": 6.58, "resistivity_times_mean_free_path_1e-16_ohm_m2": 18.0, "lowest_plasma_frequency_eV": 3.97, "highest_plasma_frequency_eV": 4.45, "resistivity_times_mean_free_path_along_best_axis_1e-16_ohm_m2": 16.8, "resistivity_times_mean_free_path_along_worst_axis_1e-16_ohm_m2": 21.0}, "ground_state": {"method": "r²SCAN+rVV10", "program": "dft", "energy_above_hull_meV_per_atom": 2, "magnetic_order": "none"}, "notes_on_the_results": {"notes": ["The plasma frequency is 4.45 eV in the ab plane and 3.97 along c, with a root mean square of 4.30. On their own k-mesh, these sums have 0.55 states per eV and atom at the Fermi level.", "The resistivity times λ is 16.8 × 10⁻¹⁶ Ω m² in the ab plane and 21.0 along c, with a harmonic mean of 18.0."]}, "run_times": {"this_property": ["r²SCAN+rVV10 single point with band energies (8 atoms, 200 k-points, bands at 30 k-points): 17 s on 4 vCPUs (AMD EPYC).", "r²SCAN+rVV10 single point with band energies, 8 runs (8 atoms, 200 k-points): from 11 s (bands at 84 k-points) to 54 s (bands at 1,221 k-points) on 16 vCPUs (AMD EPYC), summing to 3.4 min.", "BoltzTraP2, band interpolation and Boltzmann transport, 5 runs (8 atoms, 6 bands): from 5 s (180 irreducible k-points) to 18 s (1,221 irreducible k-points) on 4 vCPUs (AMD EPYC), summing to 42 s.", "Together these used 59 vCPU-minutes."]}}